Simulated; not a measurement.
{"formula": "AlPO4", "space_group": "P3_121", "property": "infrared spectrum", "method": {"name": "r²SCAN, from the harmonic vibrations at Γ and the Born charges", "program": "dft", "known_error": "In our tests of r²SCAN on 200 measured infrared and Raman lines of 41 crystals, half of the frequencies were within 1.6% and nine in ten within 7%, soft ones worst, but no intensity was compared with a measurement."}, "notes": ["By symmetry, the optical modes are 8A1, seen in Raman spectra alone; 9A2, seen in infrared spectra alone; and 17E, seen in both Raman and infrared spectra.", "Only a few kinds of bond are examined in naming a mode's motion, so it may also stretch others.", "The lines are at their harmonic, transverse frequencies. Stability away from Γ wasn't calculated. Intensities are areas, averaged over directions and for a mole of the formula as it's written. A relative one has the largest as 100, and is null where symmetry forbids the line. Brackets give the direction of the field that is absorbed. Only the main shares of the kinetic energy are given.", "The remaining notes are on the crystal's structure and ground state.", "The gap in r²SCAN is typically 20 to 30% too narrow, by our tests."], "values": {"infrared_active_lines": 26, "strongest_line_cm-1": 1098, "its_intensity_km_per_mol": 1569, "total_intensity_km_per_mol": 4490, "highest_polar_longitudinal_frequency_cm-1": 1245, "lines": [{"frequency_cm-1": 50, "symmetry": "A2 (∥ c)", "relative_intensity": 0, "raman_active": false, "kinetic_energy": "O 66%, P 18%, Al 15%"}, {"frequency_cm-1": 109, "symmetry": "E (⊥ c)", "relative_intensity": 0, "raman_active": true, "kinetic_energy": "O 80%, P 16%"}, {"frequency_cm-1": 123, "symmetry": "E (⊥ c)", "relative_intensity": 0, "raman_active": true, "kinetic_energy": "O 81%", "motion": "turns PO₄ groups"}, {"frequency_cm-1": 150, "symmetry": "A2 (∥ c)", "relative_intensity": 0, "raman_active": false, "kinetic_energy": "O 84%", "motion": "turns PO₄ groups"}, {"frequency_cm-1": 160, "symmetry": "E (⊥ c)", "relative_intensity": 1, "raman_active": true, "kinetic_energy": "O 67%, P 17%, Al 16%"}, {"frequency_cm-1": 164, "symmetry": "A1", "relative_intensity": null, "raman_active": true, "kinetic_energy": "O 70%, P 30%", "motion": "shifts PO₄ groups"}, {"frequency_cm-1": 197, "symmetry": "E (⊥ c)", "relative_intensity": 0, "raman_active": true, "kinetic_energy": "O 88%", "motion": "turns PO₄ groups"}, {"frequency_cm-1": 224, "symmetry": "A1", "relative_intensity": null, "raman_active": true, "kinetic_energy": "O 84%", "motion": "turns PO₄ groups"}, {"frequency_cm-1": 273, "symmetry": "A2 (∥ c)", "relative_intensity": 4, "raman_active": false, "kinetic_energy": "O 80%, Al 16%", "motion": "turns PO₄ groups"}, {"frequency_cm-1": 307, "symmetry": "E (⊥ c)", "relative_intensity": 0, "raman_active": true, "kinetic_energy": "O 81%"}, {"frequency_cm-1": 334, "symmetry": "A1", "relative_intensity": null, "raman_active": true, "kinetic_energy": "Al 49%, O 48%"}, {"frequency_cm-1": 370, "symmetry": "E (⊥ c)", "relative_intensity": 8, "raman_active": true, "kinetic_energy": "O 51%, Al 47%"}, {"frequency_cm-1": 414, "symmetry": "E (⊥ c)", "relative_intensity": 0, "raman_active": true, "kinetic_energy": "O 91%", "motion": "bends PO₄ groups"}, {"frequency_cm-1": 435, "symmetry": "A1", "relative_intensity": null, "raman_active": true, "kinetic_energy": "O 96%", "motion": "bends PO₄ groups"}, {"frequency_cm-1": 445, "symmetry": "A2 (∥ c)", "relative_intensity": 4, "raman_active": false, "kinetic_energy": "O 63%, Al 25%", "motion": "bends PO₄ groups"}, {"frequency_cm-1": 459, "symmetry": "A1", "relative_intensity": null, "raman_active": true, "kinetic_energy": "O 91%", "motion": "bends PO₄ groups"}, {"frequency_cm-1": 460, "symmetry": "E (⊥ c)", "relative_intensity": 9, "raman_active": true, "kinetic_energy": "O 85%", "motion": "bends PO₄ groups"}, {"frequency_cm-1": 465, "symmetry": "E (⊥ c)", "relative_intensity": 23, "raman_active": true, "kinetic_energy": "O 66%, Al 25%", "motion": "bends PO₄ groups"}, {"frequency_cm-1": 494, "symmetry": "A2 (∥ c)", "relative_intensity": 15, "raman_active": false, "kinetic_energy": "O 68%, Al 25%", "motion": "bends PO₄ groups"}, {"frequency_cm-1": 563, "symmetry": "E (⊥ c)", "relative_intensity": 0, "raman_active": true, "kinetic_energy": "O 50%, Al 37%"}, {"frequency_cm-1": 652, "symmetry": "E (⊥ c)", "relative_intensity": 1, "raman_active": true, "kinetic_energy": "O 35%, Al 33%, P 32%"}, {"frequency_cm-1": 690, "symmetry": "A2 (∥ c)", "relative_intensity": 7, "raman_active": false, "kinetic_energy": "Al 43%, P 33%, O 23%", "motion": "stretches Al–O"}, {"frequency_cm-1": 705, "symmetry": "E (⊥ c)", "relative_intensity": 13, "raman_active": true, "kinetic_energy": "O 40%, Al 33%, P 27%", "motion": "stretches Al–O"}, {"frequency_cm-1": 716, "symmetry": "A2 (∥ c)", "relative_intensity": 0, "raman_active": false, "kinetic_energy": "Al 40%, P 32%, O 28%", "motion": "stretches Al–O"}, {"frequency_cm-1": 729, "symmetry": "A1", "relative_intensity": null, "raman_active": true, "kinetic_energy": "O 42%, P 31%, Al 28%", "motion": "bends PO₄ groups"}, {"frequency_cm-1": 750, "symmetry": "E (⊥ c)", "relative_intensity": 0, "raman_active": true, "kinetic_energy": "O 39%, Al 32%, P 29%", "motion": "bends PO₄ groups"}, {"frequency_cm-1": 1093, "symmetry": "A2 (∥ c)", "relative_intensity": 3, "raman_active": false, "kinetic_energy": "O 67%, P 32%", "motion": "stretches P–O antisymmetrically"}, {"frequency_cm-1": 1098, "symmetry": "E (⊥ c)", "relative_intensity": 100, "raman_active": true, "kinetic_energy": "O 68%, P 31%", "motion": "stretches P–O antisymmetrically"}, {"frequency_cm-1": 1103, "symmetry": "A1", "relative_intensity": null, "raman_active": true, "kinetic_energy": "O 75%, P 24%", "motion": "stretches P–O antisymmetrically"}, {"frequency_cm-1": 1104, "symmetry": "A2 (∥ c)", "relative_intensity": 65, "raman_active": false, "kinetic_energy": "O 68%, P 31%", "motion": "stretches P–O antisymmetrically"}, {"frequency_cm-1": 1106, "symmetry": "E (⊥ c)", "relative_intensity": 21, "raman_active": true, "kinetic_energy": "O 70%, P 29%", "motion": "stretches P–O antisymmetrically"}, {"frequency_cm-1": 1109, "symmetry": "A1", "relative_intensity": null, "raman_active": true, "kinetic_energy": "O 96%", "motion": "stretches P–O"}, {"frequency_cm-1": 1130, "symmetry": "E (⊥ c)", "relative_intensity": 8, "raman_active": true, "kinetic_energy": "O 91%", "motion": "stretches P–O symmetrically"}, {"frequency_cm-1": 1229, "symmetry": "E (⊥ c)", "relative_intensity": 0, "raman_active": true, "kinetic_energy": "O 66%, P 33%", "motion": "stretches P–O antisymmetrically"}]}, "structure": {"cell": {"a": 4.952, "c": 10.972}, "sites": [["Al", "3a", 0.4658, 0, "1/3"], ["P", "3b", 0.4659, 0, "5/6"], ["O", "6c", 0.1229, 0.7069, 0.2694], ["O", "6c", 0.1557, 0.7413, 0.7833]], "relaxed_in": "r²SCAN", "starting_structure": "a measured one from the Crystallography Open Database"}, "ground_state": {"method": "r²SCAN", "program": "dft", "energy_above_hull_meV_per_atom": 0, "magnetic_order": "none"}, "notes_on_the_results": {"notes": ["The Born charges, as means over directions and each element's atoms, are 2.90 for Al, 3.57 for P and −1.62 for O. A line's dipole needn't follow from the mean Born charges, since their principal values run from −2.71 to −1.01 for O."]}, "run_times": {"this_property": ["r²SCAN DFPT Γ-point phonons, permittivity and Born charges with their ground state (18 atoms, 75 k-points, further k-points of its own for the field's response): 34 s on 16 vCPUs (AMD EPYC)."]}}